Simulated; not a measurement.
{"molecule": "MoCp(NH2)2", "what": "The cross section and rate for the ionisation of diamido(cyclopentadienyl)molybdenum by electrons, with its polarisability, in the gas", "formula": "C5H9MoN2", "ligands": {"Cp": "cyclopentadienyl", "NH2": "amido"}, "about": "Each species is calculated as one molecule in vacuum, in its lowest form found. Molecules are chosen to fill series, and some have never been made.", "series": ["The ions of MCp(NH2)2, in the gas", "The ions of MoCpX2, in the gas", "The ions of MoCpₙ(NH2)2, in the gas", "The ions of MoCp₃₋ₙ(NH2)ₙ, in the gas", "The ions of MoCp(NH2)ₙ, in the gas"], "method": {"structure": "The lowest form found of the neutral, a quartet, from starts that the learned potential OrbMol-v2 proposed. It was relaxed in ωB97X-D3(BJ), in PySCF.", "cross_section": "The binary-encounter-Bethe (BEB) model of Kim and Rudd (Phys. Rev. A 50, 3954), a formula with no fitted constant, on the binding and kinetic energies of Hartree–Fock orbitals from PySCF 2.15.1. Those are in def2-TZVP. The level with the largest share (93%) of the orbital that ωB97X-D3(BJ)'s ion lacks is moved to ωB97M-V's vertical ionisation energy, as is any that lies above that, and the others keep Hartree–Fock's energies, which are often too deep. The rates depend strongly on those levels, so they're rougher than the peak. It's the total over all the ions that a collision gives, but leaves out excitation followed by autoionisation. Orbitals of like energies are listed together. Atoms beyond Ne have that basis uncontracted, and SBKJC core potentials, after Huo and Kim (Chem. Phys. Lett. 319, 576). Ionisation from those cores is left out.", "on_G₀W₀'s_levels": "The same sum, on ωB97X-D3(BJ)'s orbitals in that basis, with their binding energies from PySCF's G₀W₀ (density-fitted, by analytic continuation), and with no level moved. Each estimates a band of the photoelectron spectrum, without spin–orbit coupling, though beyond about 20 eV a real band often breaks up into satellites. Levels that DFT puts deeper than 40 eV only keep DFT's energies, and are marked so. A level's make-up is Löwdin's, in the free atoms' orbitals. Each spin has levels of its own, which only roughly stand for the ion's multiplets.", "dipole_and_polarisability": "ωB97M-V without its VV10 term, in PySCF, with all electrons in x2c-TZVPPall and diffuse functions. The polarisability is the electronic part alone, from the dipole in small static fields."}, "checks_against_measurements": ["On 1 measured peak cross section of a transition metal's compound, BEB on Hartree–Fock's levels is off by 0.30 Å² (2.0%), but that is too few to judge. BEB on G₀W₀'s levels is off by 9.7%.", "The rates, and the cross sections away from the peak, aren't checked.", "On 23 measured first photoelectron bands of transition metals' compounds (mostly closed shells), G₀W₀ is off by a mean of 0.25 eV (2.6%) and at most 0.7 eV, which passes the limit of 5% that was set beforehand. Their deeper levels aren't checked.", "On 16 measured polarisabilities (of hydrides, halides, three metallocenes and OsO4), ωB97M-V is off by a mean of 0.31 Å³ (3.6%), which passes the limit of 6% that was set beforehand, as do its trends. It had no case like this one, so this counts as unchecked."], "doubts": ["Some of these results are doubtful; see the notes after them."], "vertical_ionisation_energy_eV": {"ωB97M-V": 6.34, "PBE0-D3(BJ)": 6.22, "r²SCAN-D4": 6.1, "B2GP-PLYP-D3(BJ)": 6.27, "CCSD(T)": 6.16}, "Hartree–Fock_orbitals_[binding_eV,kinetic_eV,electrons]": [[7.6, 50.7, 1, "moved to the ionisation energy"], [9.3, 39.0, 1], [9.4, 50.3, 1], [9.5, 32.1, 3], [9.8, 31.4, 1], [10.3, 33.9, 1], [10.3, 52.4, 1], [10.9, 35.7, 1], [11.8, 46.5, 1], [13.1, 42.0, 1], [13.5, 43.2, 2], [13.8, 43.4, 1], [14.9, 36.6, 4], [15.4, 28.1, 2], [15.7, 34.6, 6], [16.5, 33.3, 1], [16.9, 33.6, 1], [19.8, 26.1, 2], [20.7, 35.7, 4], [26.8, 41.3, 4], [28.6, 50.0, 4], [32.5, 38.5, 2], [47.1, 50.9, 2], [48.4, 49.5, 1], [52.8, 49.7, 3], [79.6, 33.2, 1], [83.6, 32.6, 1], [306.3, 435.9, 10], [421.3, 601.9, 4]], "BEB_cross_section_Å²": {"8 eV": 0.234, "10 eV": 0.698, "12 eV": 2.02, "15 eV": 4.18, "20 eV": 8.48, "30 eV": 14.7, "50 eV": 19.9, "70 eV": 21.1, "100 eV": 20.6, "200 eV": 16.4, "500 eV": 9.7, "1000 eV": 5.89}, "its_peak": {"eV": 74, "Å²": 21.1}, "BEB_rate_coefficient_for_Maxwellian_electrons_m³_per_s": {"kT = 2 eV": {"value": 1.1e-15, "with_the_methods'_highest_and_lowest_ionisation_energies": [1.1e-15, 1.2e-15]}, "kT = 3 eV": {"value": 6.6e-15, "with_the_methods'_highest_and_lowest_ionisation_energies": [6.6e-15, 6.9e-15]}, "kT = 5 eV": {"value": 3.4e-14, "with_the_methods'_highest_and_lowest_ionisation_energies": [3.4e-14, 3.5e-14]}, "kT = 10 eV": {"value": 1.6e-13, "with_the_methods'_highest_and_lowest_ionisation_energies": [1.6e-13, 1.6e-13]}}, "on_G₀W₀'s_levels": {"G₀W₀_levels_[binding_eV,kinetic_eV,electrons,make-up]": [[6.2, 53.5, 1, "51% N 2p, 43% Mo 4d"], [7.2, 51.2, 1, "79% Mo 4d"], [7.8, 48.3, 1, "79% Mo 4d"], [8.4, 40.2, 1, "81% N 2p"], [8.7, 35.0, 1, "69% N 2p, 28% C 2p"], [9.1, 33.5, 1, "84% C 2p"], [9.1, 34.7, 1, "59% N 2p, 39% C 2p"], [9.4, 33.8, 1, "81% C 2p"], [9.6, 43.2, 1, "49% Mo 4d, 48% N 2p"], [9.7, 34.9, 1, "57% C 2p, 24% Mo 4d"], [10.1, 36.8, 1, "42% C 2p, 29% Mo 4d"], [11.8, 43.2, 1, "66% N 2p"], [12.2, 44.3, 2, "56% N 2p"], [12.6, 45.0, 1, "50% N 2p, 25% Mo 4d"], [13.4, 37.1, 4, "78% C 2p"], [13.8, 28.0, 2, "78% C 2p"], [14.1, 34.8, 4, "66% C 2p, 26% H 1s"], [14.8, 37.3, 2, "63% N 2p, 33% H 1s"], [15.6, 34.1, 2, "62% N 2p, 30% H 1s"], [17.8, 26.4, 2, "55% C 2p, 29% H 1s"], [18.3, 36.6, 4, "48% C 2p, 25% C 2s"], [22.8, 42.1, 4, "55% C 2s, 29% C 2p"], [24.8, 51.0, 4, "61% N 2s, 30% H 1s"], [27.2, 39.1, 2, "62% C 2s, 24% C 2p"], [43.3, 50.6, 2, "98% Mo 4p", "DFT's"], [44.2, 49.5, 1, "96% Mo 4p", "DFT's"], [45.8, 49.9, 3, "98% Mo 4p", "DFT's"], [71.0, 33.2, 1, "96% Mo 4s", "DFT's"], [72.8, 33.1, 1, "96% Mo 4s", "DFT's"], [280.1, 435.4, 10, "99% C 1s", "DFT's"], [390.6, 601.4, 4, "100% N 1s", "DFT's"]], "BEB_cross_section_Å²": {"8 eV": 0.359, "10 eV": 1.51, "12 eV": 3.29, "15 eV": 6.31, "20 eV": 11.6, "30 eV": 18.7, "50 eV": 24.2, "70 eV": 25.1, "100 eV": 24.2, "200 eV": 19.0, "500 eV": 11.1, "1000 eV": 6.72}, "its_peak": {"eV": 70, "Å²": 25.1}, "BEB_rate_coefficient_for_Maxwellian_electrons_m³_per_s": {"kT = 2 eV": 1.9e-15, "kT = 3 eV": 1e-14, "kT = 5 eV": 4.8e-14, "kT = 10 eV": 2e-13}, "agreement": "Its first level, at 6.20 eV, is 2% below ωB97M-V's vertical ionisation energy. Its peak is 19% above that on Hartree–Fock's levels, and its rate at kT = 3 eV is 54% above theirs."}, "in_ωB97M-V": {"dipole_moment_D": 1.42, "mean_polarisability_Å³": 17.1}, "atoms_in_ωB97X-D3(BJ)_Å": "Mo 0.000 0.000 0.000; C 1.706 -1.378 0.954; C 2.312 -0.205 0.435; C 1.824 0.917 1.186; C 0.920 0.431 2.166; C 0.815 -0.982 1.996; H 1.866 -2.397 0.602; H 3.040 -0.160 -0.375; H 2.119 1.957 1.043; H 0.376 1.030 2.897; H 0.191 -1.650 2.589; N -1.523 1.260 -0.220; H -2.181 1.248 -0.988; H -1.756 2.022 0.403; N -0.566 -0.894 -1.684; H -1.362 -0.623 -2.247; H -0.103 -1.679 -2.122", "notes_on_the_results": {"doubts": ["The doublet of MoCp(NH2)2 lies too close to its quartet to be sure of its spin.", "In the reference determinant of CCSD(T), MoCp(NH2)2⁺ at the neutral's structure is a mixture of spins (⟨S²⟩ is 2.27, against 2.00 for a pure triplet), which makes CCSD(T) and B2GP-PLYP-D3(BJ) less sure."]}, "run_times": ["ωB97X-D3(BJ) relaxations of a neutral species, with its vibrations, and its single points in four functionals and with spin–orbit coupling, and its ions at that structure, its Hartree–Fock orbitals and its dipole in small fields, in PySCF (17 atoms): 1,723 s on 8 vCPUs (AMD EPYC).", "ωB97X-D3(BJ) single points of a neutral and its cation, with the neutral's Hartree–Fock orbitals and G0W0 levels, in PySCF (17 atoms): 229 s on 8 vCPUs (AMD EPYC)."]}